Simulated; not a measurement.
{"title": "F₂ breaking the Sn–Si back bond of (*Si)₂(*SiF)SnF, on Si(100)-(2×1), with one F on each dimer atom", "sort": "cleavage of a back bond", "process": "chemical etching, by neutral molecules or atoms in a vacuum, with no ions, light or solvent", "equation": "(*Si)₂(*SiF)SnF + F₂(g) → (*Si)(*SiF)SnF₂ + *SiF", "notation": "A star marks an atom that is bound to the rest of the solid, a dot a dangling bond, and (g) one molecule or atom in the gas.", "surface": "Si(100)-(2×1), with one F on each dimer atom. Sn took the place of the reacting Si atom.", "molecules": ["F₂, fluorine"], "series": [{"series": "A molecule breaks one of a surface atom's bonds (the proton's relay: none; the surface: Si(100)-(2×1), with one F on each dimer atom; the site: 1; the bond: to *Si (a back bond); the atom's end groups: F; the atom's bonds to the solid: 3; the reacting element: Sn)", "what_changes": "the etchant", "here": "F₂"}, {"series": "A molecule breaks one of a surface atom's bonds (the etchant: F₂; the proton's relay: none; the surface: Si(100)-(2×1), with one F on each dimer atom; the site: 1; the atom's end groups: F; the atom's bonds to the solid: 3; the reacting element: Sn; the kind of bond: one to the solid)", "what_changes": "the bond", "here": "to *Si (a back bond)"}, {"series": "A molecule breaks one of a surface atom's bonds (the etchant: F₂; the proton's relay: none; the surface: Si(100)-(2×1), with one F on each dimer atom; the site: 1; the bond: to *Si (a back bond); the atom's end groups: F; the atom's bonds to the solid: 3)", "what_changes": "the reacting element", "here": "Sn"}, {"series": "A molecule breaks one of a surface atom's bonds (the etchant: F₂; the proton's relay: none; the surface: Si(100)-(2×1), with one F on each dimer atom; the site: 1; the atom's end groups at first: F; the reacting element: Sn; the kind of bond: one to the solid; the earlier steps' gas: F₂)", "what_changes": "the number of earlier steps on that atom, and where an atom has unlike bonds the one that breaks", "here": "0, (*Si)₂(*SiF)SnF, bond to *Si (a back bond)"}, {"series": "A molecule breaks one of a surface atom's bonds (the etchant: X₂; the proton's relay: none; the surface: Si(100)-(2×1), with one X on each dimer atom; the site: 1; the bond: to *Si (a back bond); the atom's end groups: X; the atom's bonds to the solid: 3; the reacting element: Sn)", "what_changes": "the halogen X", "here": "F"}], "method": {"slab": "The slab was cut from the bulk crystal, with 7 atomic layers and an H-capped back. The lowest 2 layers and their H are held. For this record DFT relaxed all but the 32 held atoms of the slab's 80 (SnSi₅₅H₁₆F₈), in a periodic cell of 10.87 by 10.87 Å at 90° (1.18 nm²) that is 25 Å high. The cell's sides and the held atoms' places were set beforehand, with our DFT code, another plane-wave PAW code.", "dft": "Plane-wave PAW DFT in VASP 6.6.1, with a cutoff of 500 eV, a 2×2 mesh of k-points shifted from Γ by 0.5 and 0.5 of a step, Gaussian smearing of 0.01 eV and a dipole correction. Each gas is one molecule in a box, at the same cutoff. The PAW datasets are VASP's F_GW_new, H_GW, Si and Sn_d, whose projectors are applied in real space on slabs. Structures were converged on r²SCAN+rVV10's own forces, to 0.03 eV/Å unless a doubt says otherwise, by our optimiser, in which a learned potential only chooses the next point. Each energy is then a single point from a fresh start, with its total moment held at a whole number. Where a closed shell on a slab had orbitals that polarise easily, or a narrow gap, a start with opposed moments was tried too, and a triplet if that won, if the gap was narrow or, in r²SCAN+rVV10, if one atom had filled and empty levels close together. A molecule with a small gap was tried at other total moments. Other methods began from r²SCAN+rVV10's moments, and on a slab kept an open shell's total. The lowest state is given, and that search can miss a lower one. The values in HSE06-D3(BJ), rev-vdW-DF2 and RPBE are such single points on r²SCAN+rVV10's structures, and not those methods' own minima or saddles. RPBE has no dispersion term, so can put a state that dispersion binds, as it does a large adsorbed molecule, far too high. Short launches in RPBE start each run, seed its spins, and print the charges of r²SCAN+rVV10's orbitals, which they then hold still. Their energies and forces, of which VASP can warn, aren't used. HSE06's exact exchange is on VASP's coarser grid (PRECFOCK = Fast), which by an estimate puts about 1% of such cases off by 0.02 to 0.05 eV, or over 10% of a small value.", "search": "Paths were searched with the potential PET-MAD (PET-MAD-S 1.6, learned from r²SCAN without spin), with D3(BJ) added. From 2 choices of reacting atoms it relaxed 80 poses with the bonds half made, tried to climb from 16 of them to saddles, and drove the bonds from 26 other starts, and found 0 paths. A path, or another reaction altogether, may exist. Beside those counts, a second search from 40 new starts, with another learned potential, offered DFT no further path. Paths that begin after some other reaction were refused. That was so for 16 of the first search's tries, so another reaction may come first. Products with no other broken bond were also sought from every side of the bond. In a further try DFT led the etchant to the bond along 1 open line, which PET-MAD had helped to choose. On a line, one of the etchant's atoms was held near points 0.2 Å apart while the rest relaxed roughly, and was then let go. Saddles were sought freely from the humps of any line that ended as asked. Of 1 start, none gave the step's new bonds with no other change, and 1 took the etchant to another atom or bond.", "zero_point_terms": "They are harmonic, from the vibrations of 10 atoms at and around the reacting bonds, with all the others held. DFT's are from central differences of 0.03 Å, which soften the turning of an X–H, so that a free H₂'s or HF's reads up to about 200i cm⁻¹. "}, "known_errors": ["Where 17 saddles from the same search were set against experiments, mostly for small molecules on silicon and metals, r²SCAN+rVV10's energy from the gas was off by 0.38 eV on average (70% of their mean size), and too low in 16. Against seven measured activation energies of eliminations from silanes, halodisilanes and germanes in the gas, r²SCAN+rVV10 with zero-point terms was off by 0.18 eV on average (8%), and missed our mark on the changes between like reactions (0.28 eV off, or about 100% of their mean size). On those molecules ωB97M-V (7%) and CCSD(T) (5%) met our marks. The highest step of one atom's removal didn't predict the measured activation energies of eight whole etches of Si and SiO₂, and missed our mark. Three of those, all by halogens or their atoms, had a stage for which no path to a stable product was found, and the other five were off by 0.8 eV on average (about 80%). These checks, and any counts of repeated searches, are from calculations in our DFT code, another code. The quickest 26 of 28 steps that were searched afresh in both codes had the same sort of outcome, though in one a search found only a part of the path. Their r²SCAN+rVV10 barriers and other energies differed by a mean 0.018 eV (under 2%), and by at most 0.05 eV but for two reaction energies (0.13 and 0.28 eV), whose searches probably found different products. The other 2 weren't compared.", "In a random 44 steps with a whole barrier, a harder search from another seed moved that by a mean 0.04 eV (3%), and lowered no highest saddle by over 0.05 eV, but in two it found only a barrier 0.3 or 0.5 eV (5 or 48%) higher. Of eight with a partial or stray path, it lowered one by 1.05 eV (75% of those barriers' mean). Of 11 with no barrier, it gave a saddle in one. ", "Energies are electronic ones, extrapolated to no smearing, with no zero-point, thermal or entropy terms and no spin–orbit coupling. They hold for this slab and coverage, and the slab's size wasn't varied for this case."], "doubts": ["In this step both of the molecule's halves form new bonds. A step in which one atom is taken and the rest escapes as a radical wasn't searched, and may be easier."], "reacting_bonds": {"mechanism_searched": "The reacting Sn atom gains F, and the Si atom from which it parts gains F.", "where_the_product's_search_began": "directly", "bonds_to_form": ["Sn49–F81", "Si41–F82"], "bonds_to_break": ["F81–F82", "Sn49–Si41"]}, "outcome": "No path for this step was found, so the barrier is unknown. The search ended thus: “The search with the potential found no path.” The product is the lowest that a separate search with the potential found, relaxed by DFT.", "values": [{"quantity": "barrier", "definition": "No path was found.", "eV": null}, {"quantity": "reaction energy", "definition": "The energy of the surface after the step less that of the reactants apart. It's negative where the step releases energy.", "eV": {"r²SCAN+rVV10": -6.51, "HSE06-D3(BJ)": -6.1, "rev-vdW-DF2": -6.13, "RPBE": -5.49}, "agreement": "The slab's 3 methods with dispersion agree on the sign, and span 0.41 eV, or 6% of r²SCAN+rVV10's value. RPBE, without dispersion, has the same sign as r²SCAN+rVV10.", "zero_point_term_to_add_eV": {"r²SCAN+rVV10": 0.06}}], "states": {"about": "All of these are r²SCAN+rVV10's, unless a key names another method. An atom's number is its place in the cell, and a bonded neighbour is any atom within about 1.3 times the sum of the covalent radii, which at a saddle can be a mere contact. Energies count from the surface before the step, with any arriving gas far away. A slab's gap and edges are those of the whole thin slab at its k-points, surface states and underside included, so they aren't the material's own. Those points omit Γ, so they can overstate even the slab's gap, and serve only to compare states. Where a molecule has no bound empty level, its LUMO is a state of its box. The dipole is the whole cell's, and is positive where its positive end is on top. Bader's charges are left out where their basins were doubtful, and on a slab with covalent bonds between like atoms, where their signs can mislead. Hirshfeld's are on another scale, and are usually several times smaller. ", "in_order": [{"state": "the surface before the step", "is": "a minimum", "lengths_Å": {"Sn49–Si41": 2.57}, "bonded_neighbours_Å": {"Si41": "Si50 2.33, Si34 2.36, Si37 2.36, Sn49 2.57", "Sn49": "F73 1.93, Si41 2.57, Si48 2.57, Si52 2.64"}, "hirshfeld_charges_e": {"Si41": -0.03, "Sn49": 0.31}, "gap_eV": {"r²SCAN+rVV10": 1.4, "HSE06-D3(BJ)": 1.84}, "band_edges_from_the_vacuum_eV": {"r²SCAN+rVV10": {"highest_filled": -6.86, "lowest_empty": -5.47}, "HSE06-D3(BJ)": {"highest_filled": -7.2, "lowest_empty": -5.36}}, "dipole_e_Å": -1.14}, {"state": "the arriving gas", "is": "a molecule of F₂", "lengths_Å": {"F81–F82": 1.4}, "bonded_neighbours_Å": {"F81": "F82 1.40", "F82": "F81 1.40"}, "hirshfeld_charges_e": {"F81": 0.0, "F82": 0.0}, "homo_lumo_gap_eV": {"r²SCAN+rVV10": 4.66, "HSE06-D3(BJ)": 7.13}}, {"state": "the surface after the step", "is": "a minimum", "energy_eV": -6.51, "lengths_Å": {"Sn49–F81": 1.91, "Si41–F82": 1.65, "F81–F82": 2.72, "Sn49–Si41": 3.7}, "bonded_neighbours_Å": {"Si41": "F82 1.65, Si34 2.34, Si50 2.34, Si37 2.36", "Sn49": "F81 1.91, F73 1.99, F82 2.42, Si52 2.61, Si48 2.62", "F81": "Sn49 1.91", "F82": "Si41 1.65, Sn49 2.42"}, "hirshfeld_charges_e": {"Si41": 0.16, "Sn49": 0.47, "F81": -0.27, "F82": -0.14}, "gap_eV": {"r²SCAN+rVV10": 1.59, "HSE06-D3(BJ)": 2.04}, "band_edges_from_the_vacuum_eV": {"r²SCAN+rVV10": {"highest_filled": -7.17, "lowest_empty": -5.57}, "HSE06-D3(BJ)": {"highest_filled": -7.52, "lowest_empty": -5.48}}, "dipole_e_Å": -1.28, "other_bonds_since_the_reactants": "Sn49–F82 formed"}]}, "structures": {"about": "Positions in Å of the reacting groups and the atoms that hold them, with the vacuum along +z. The minima and saddles are r²SCAN+rVV10's. The slab is periodic in its plane, so two bonded atoms may be printed a cell apart.", "the surface before the step": "Si34 2.72 8.18 12.45; Si37 5.43 5.44 12.28; Si41 4.19 6.84 13.72; Si48 1.31 3.97 13.72; Sn49 3.23 4.92 15.13; Si50 5.98 7.69 14.93; Si52 5.10 3.06 15.00; F73 2.70 5.46 16.92", "the surface after the step": "Si34 2.72 8.24 12.37; Si37 5.37 5.42 12.31; Si41 4.21 6.99 13.64; Si48 1.35 3.92 13.81; Sn49 3.08 4.16 15.75; Si50 6.02 7.73 14.93; Si52 5.27 2.93 15.02; F73 2.53 2.45 16.63; F81 2.84 5.30 17.27; F82 3.20 6.37 14.79"}, "run_times": ["r²SCAN+rVV10 relaxation in VASP, with the learned potential PET-MAD choosing the steps, 2 runs (80 atoms): 770 to 853 s each on 16 vCPUs (AMD EPYC).", "r²SCAN+rVV10 single point in VASP, after a rough start in RPBE, 12 runs (80 to 82 atoms): 218 to 423 s each on 32 vCPUs (AMD EPYC, Intel Xeon).", "search for the step's paths with the learned potential PET-MAD and D3(BJ), 2 runs (82 atoms): 572 to 4,030 s each on 16 vCPUs (AMD EPYC).", "starts for a second search with the learned potential PET-MAD and D3(BJ), 2 runs (82 atoms): 286 to 310 s each on 8 vCPUs (AMD EPYC).", "searches for saddles and their ends with a learned potential, and not DFT, 2 runs (82 atoms): 101 to 144 s each on one shared H100.", "search for the lowest product with the learned potential PET-MAD and D3(BJ) (82 atoms): 204 s on 16 vCPUs (AMD EPYC).", "r²SCAN+rVV10 relaxation of a molecule in VASP, with the learned potential PET-MAD choosing the steps (2 atoms): 123 s on 8 vCPUs (AMD EPYC).", "r²SCAN+rVV10 single point of a molecule in VASP, after a rough start in RPBE (2 atoms): 95 s on 8 vCPUs (AMD EPYC).", "r²SCAN+rVV10 relaxation in VASP, with the learned potential PET-MAD choosing the steps, 6 runs (80 to 82 atoms): 432 to 1,024 s each on 32 vCPUs (AMD EPYC, Intel Xeon).", "rev-vdW-DF2 single point of a molecule in VASP, after a rough start in RPBE (2 atoms): 82 s on 8 vCPUs (AMD EPYC).", "RPBE single point of a molecule in VASP, after a rough start in RPBE (2 atoms): 48 s on 8 vCPUs (AMD EPYC).", "HSE06-D3(BJ) single point of a molecule in VASP, after a rough start in RPBE (2 atoms): 30 s on 8 vCPUs (AMD EPYC).", "rev-vdW-DF2 single point in VASP, after a rough start in RPBE, 8 runs (80 to 82 atoms): 179 to 454 s each on 16 vCPUs (AMD EPYC, Intel Xeon).", "RPBE single point in VASP, after a rough start in RPBE, 8 runs (80 to 82 atoms): 127 to 323 s each on 16 vCPUs (AMD EPYC, Intel Xeon).", "HSE06-D3(BJ) single point in VASP, after a rough start in RPBE, 8 runs (80 to 82 atoms): 584 to 1,284 s each on 32 vCPUs (AMD EPYC, Intel Xeon).", "r²SCAN+rVV10 force constants by finite differences in VASP, 8 runs (80 to 82 atoms): 2,829 to 10,909 s each on 32 vCPUs (AMD EPYC, Intel Xeon).", "r²SCAN+rVV10 force constants by finite differences in VASP (2 atoms): 323 s on 8 vCPUs (AMD EPYC).", "r²SCAN+rVV10 search for saddles and their ends in VASP, with the learned potential PET-MAD choosing the steps, 2 runs (82 atoms): 9,924 to 17,988 s each on 32 vCPUs (AMD EPYC, Intel Xeon).", "search for open lines to the bond with the learned potential PET-MAD and D3(BJ) (82 atoms): 408 s on 16 vCPUs (AMD EPYC).", "r²SCAN+rVV10 search for a direct attack in VASP, with the learned potential PET-MAD choosing the steps (82 atoms): 9,200 s on 32 vCPUs (AMD EPYC).", "search for an intact product with the learned potential PET-MAD and D3(BJ) (82 atoms): 330 s on 16 vCPUs (AMD EPYC)."]}